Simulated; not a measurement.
{"formula": "Ca2Pt3CuSi4", "space_group": "P-4m2", "property": "phonon-limited electrical resistivity", "method": {"name": "Harmonic phonons and their coupling to the electrons by linear response in PBEsol, with spin–orbit coupling, and then the Boltzmann equation, whose result our own script scales to the converged plasma energy", "program": "dft", "known_error": "In our tests on 16 heavy metals it gave 0.6 to 1.3 times the measured resistivities, and typically 0.85 times."}, "notes": ["The mesh of phonons stands for a supercell 12 Å wide. The electrons' smearing of 0.4 eV, with which the phonons were calculated, can hide a weak charge-density wave. For the sums over the Fermi surface, the phonons and their coupling were interpolated onto a much denser mesh.", "The resistivity that is given without an axis is the inverse of the conductivity's mean over directions, the mean free path is a mean too, and the plasma energy a root mean square.", "In our tests on 19 superconductors, which were without spin–orbit coupling, λ in PBEsol missed the value inferred from experiment by a factor of 1.4 on average.", "It's in PBEsol since we don't run r²SCAN's linear response with spin–orbit coupling."], "caution": "Some of these results are doubtful; see the notes after them.", "structure": {"cell": {"a": 4.16, "c": 9.9}, "sites": [["Ca", "2g", 0, 0.5, 0.2491], ["Pt", "1a", 0, 0, 0], ["Pt", "2g", 0, 0.5, 0.6268], ["Cu", "1b", 0.5, 0.5, 0], ["Si", "1c", 0.5, 0.5, 0.5], ["Si", "1d", 0, 0, 0.5], ["Si", "2g", 0, 0.5, 0.8708]], "relaxed_in": "r²SCAN", "starting_structure": "a calculated one from the Alexandria database"}, "values": {"resistivity_300K_microohm_cm": 31, "resistivity_by_axis_300K_microohm_cm": {"a": 23, "c": 92}, "resistivity_rise_300K_percent_per_K": 0.36, "resistivity_77K_microohm_cm": 5.5, "resistivity_of_8nm_wire_along_best_of_three_axes_300K_microohm_cm": 33, "current_weighted_mean_free_path_300K_nm": 5.0, "drude_lifetime_300K_fs": 7.7, "electronic_thermal_conductivity_by_wiedemann_franz_300K_W_per_m_K": 24, "plasma_energy_eV": 4.5, "plasma_energy_by_axis_eV": {"a": 5.3, "c": 2.5}, "root_mean_square_fermi_speed_1e6_m_per_s": 0.59, "states_of_both_spins_at_fermi_level_per_eV_per_atom": 0.38, "electron_phonon_coupling_lambda": 0.52, "transport_electron_phonon_coupling": 0.55, "phonon_energy_below_which_half_of_the_transport_coupling_lies_meV": 10, "phonon_energy_below_which_half_of_the_resistivity_at_77K_lies_meV": 8.0}, "ground_state": {"method": "r²SCAN", "program": "dft", "energy_above_hull_meV_per_atom": 0, "magnetic_order": "none"}, "notes_on_the_results": {"notes": ["The values aren't for the structure given, but for the one to which it relaxes again in PBEsol without spin–orbit coupling, where its volume is 1.5% smaller.", "In μΩ cm, the resistivity is 1207 times the transport coupling, λ_tr, over the square of the plasma energy in eV, times 0.95 for how fully 300 K excites the phonons, and times 0.99 for the rest: the current favours the states that scatter least, and the bands change within kT of the Fermi level. The rise with temperature and the value at 77 K are by Ziman's formula, which at 77 K lay 10 to 80% above the full Boltzmann equation in our tests.", "The wire is a square one along a, the best of three directions at right angles, whose walls scatter every electron diffusely. Wires in other directions may differ: in our two tests on cubic metals, they gave up to 7% more in NiAl, and about twice as much in ReO₃.", "The mean free path isn't scaled to the converged plasma energy, and its convergence with the mesh for the Fermi surface wasn't checked. With an eighth of the points on the mesh for the Fermi surface, the resistivity comes out within 1%, and the wire's differs by under 1%. The full mesh's density of states is within 3% of the converged one. The phonons' own mesh wasn't refined. At q = (0, 0, 0.5), q = (0.5, 0, 0.5) and q = (0.5, 0.5, 0.5) in the reciprocal axes of the cell that is given, where a distortion would double the primitive cell, the phonons are merely interpolated, so an instability there could be missed."]}, "run_times": {"this_property": ["PBEsol single point, 2 runs (10 atoms): 4 s (64 k-points) and 29 s (576 k-points) on 4 vCPUs (Intel Xeon).", "PBEsol relaxation (10 atoms, 256 k-points, 5 steps): 18 s on 4 vCPUs (Intel Xeon).", "PBEsol+SOC DFPT electron–phonon coupling with its ground state, Boltzmann resistivity and Eliashberg equations (10 atoms, 216 k-points, 8-point q-mesh, 4,096-point fine k- and q-mesh): 1.7 h on 60 vCPUs (Intel Xeon).", "Together these used 104 vCPU-hours."]}}